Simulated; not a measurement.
{"formula": "(NH4)2Ni(SO4)2·6H2O", "space_group": "P2_1/c", "property": "band gap", "method": {"name": "HSE06, without phonons or spin–orbit coupling", "program": "dft", "known_error": "In our tests on 44 magnetic insulators of 3d metals, HSE06 missed the measured gap, mostly an edge of absorption, by 0.7 eV on average, and was usually too wide."}, "notes": ["The least direct gap is taken within one spin.", "Excitations within a partly filled d shell can absorb light far below this gap.", "Coordinates of k are in the reciprocal axes of the conventional cell.", "The remaining notes are on the crystal's structure and ground state.", "r²SCAN+U+rVV10 can choose the wrong magnetic order, or give one to a crystal that really has none."], "caution": "The crystal's structure or ground state is in some doubt; see the notes after the results.", "structure": {"cell": {"a": 6.224, "b": 12.199, "c": 8.986, "beta": 107.29}, "sites": [["N", "4e", 0.356, 0.1602, 0.6447], ["H", "4e", 0, 0.1877, 0.8616], ["H", "4e", 0.0558, 0.5958, 0.7667], ["H", "4e", 0.0908, 0.1185, 0.2578], ["H", "4e", 0.1924, 0.1703, 0.5767], ["H", "4e", 0.3167, 0.0868, 0.2216], ["H", "4e", 0.3213, 0.6456, 0.5252], ["H", "4e", 0.3416, 0.5546, 0.4097], ["H", "4e", 0.3803, 0.079, 0.6783], ["H", "4e", 0.392, 0.2095, 0.7413], ["H", "4e", 0.4576, 0.1811, 0.5768], ["Ni", "2a", 0, 0, 0], ["S", "4e", 0.2644, 0.629, 0.0848], ["O", "4e", 0.0402, 0.1131, 0.8396], ["O", "4e", 0.0549, 0.6743, 0.1082], ["O", "4e", 0.1597, 0.109, 0.174], ["O", "4e", 0.2137, 0.559, 0.946], ["O", "4e", 0.3037, 0.5664, 0.5067], ["O", "4e", 0.3884, 0.5641, 0.2242], ["O", "4e", 0.4117, 0.722, 0.0684]], "relaxed_in": "r²SCAN+U+rVV10 (U = 2.4 eV on Ni)", "starting_structure": "a measured one from the Crystallography Open Database"}, "values": {"band_gap_eV": 6.51, "gap_type": "between opposite spins", "valence_top_at": "zone-boundary point k = (0.5, 0, 0)", "conduction_bottom_at": "Γ", "least_direct_gap_eV": 6.67, "least_direct_gap_at": "Γ", "sizes_of_the_largest_moments_within_atomic_spheres_μB": {"Ni": 1.74}}, "ground_state": {"method": "r²SCAN+U+rVV10", "program": "dft", "energy_above_hull_meV_per_atom": 0, "band_gap_eV": 5.14, "magnetic_order": "ferromagnetic", "kind_of_order_is_decided_in_this_method": false}, "notes_on_the_results": {"notes": ["The valence top is in the majority spin, and the conduction bottom in the other.", "The remaining notes are on the crystal's structure and ground state.", "The magnetic order is undecided, since the lowest states are too close to rank with confidence."]}, "run_times": {"this_property": ["HSE06 single point with band energies (78 atoms, 12 k-points, bands at 8 k-points, spin-polarised): 51 s on 32 vCPUs (AMD EPYC)."]}}